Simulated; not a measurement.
{"formula": "MgInAlS4", "space_group": "I-4", "property": "spin–orbit splittings at the band edges", "method": {"name": "r²SCAN with spin–orbit coupling", "program": "dft", "known_error": "In our tests on 11 semiconductors with no atom heavier than tellurium, r²SCAN's split-off energies were typically 5% under the measured ones (in Carrier and Wei, arXiv:cond-mat/0403409), while its gaps are usually too narrow, and its spin splittings have had only one test against measurement (Sakano et al., arXiv:1205.3005)."}, "notes": ["The bands, and so the gap, were made self-consistent with spin–orbit coupling, with no atom moved.", "Coordinates of k are in the reciprocal axes of the conventional cell.", "The remaining notes are on the crystal's structure and ground state.", "The gap in r²SCAN is typically 20 to 30% too narrow, by our tests."], "structure": {"cell": {"a": 5.716, "c": 10.312}, "sites": [["Mg", "2a", 0, 0, 0], ["In", "2b", 0, 0, 0.5], ["Al", "2c", 0, 0.5, 0.25], ["S", "8g", 0.2371, 0.2599, 0.1368]], "relaxed_in": "r²SCAN", "starting_structure": "a calculated one, made by putting other elements into a structure from the Materials Project or the Crystallography Open Database and relaxing it with the learned potential PET-OMat"}, "values": {"r²SCAN_gap_without_the_coupling_eV": 2.99, "r²SCAN_gap_with_the_coupling_eV": 2.99, "valence_top_at": "near k = (0.52, 0.06, 0)", "conduction_bottom_at": "Γ", "valence_spin_splitting_meV": 0, "conduction_spin_splitting_meV": 0, "conduction_spin_splitting_coefficient_α_eV_Å": "under 0.05"}, "ground_state": {"method": "r²SCAN", "program": "dft", "energy_above_hull_meV_per_atom": 15, "magnetic_order": "none"}, "notes_on_the_results": {"notes": ["Without the coupling, neither edge is a threefold level that lies clear of the other bands, so no split-off energy is given.", "Spins at the valence edge: the band's two branches lie within 1 meV of each other. The edge is a valley away from the k-points at which time reversal makes them meet, so it has no linear coefficient.", "Spins at the conduction edge: the band's two branches lie within 1 meV of each other. Near Γ they have no splitting that is linear in k, or one with a coefficient under 0.05 eV Å."]}, "run_times": {"this_property": ["r²SCAN+SOC single point with band energies (7 atoms, 4×4×4 k-mesh, with a search for the band edges over many further k-points): 10 s on 16 vCPUs (AMD EPYC)."]}}